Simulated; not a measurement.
{"property": "binding energies and charge levels of a defect pair", "host": "rock-salt MgO", "formula": "MgO", "space_group": "Fm-3m", "defect": "Na on a site of Mg next to Na on a site of Mg", "symbol": "Na_Mg–Na_Mg", "method": "The defects' values and the gaps are calculated by DFT, and not measured. The main ones are the hybrid HSE06's, with PBE0's and r²SCAN's beside them where those were obtained. The program is the DFT code (and for some runs version 0.2.0), a plane-wave PAW code, at 420 eV, with one mean-value k-point in each supercell. In every functional the cell is held at r²SCAN's lattice, and the host's sites and the distances between them are r²SCAN's. At each charge r²SCAN relaxed many starts in the small cell (sites, bonds made or broken, spins and random moves), and the best of those in the main cell. HSE06 then relaxed the best few at the charges that might be stable, with further starts where a carrier might settle on one atom. PBE0, whose gap is wider, relaxed HSE06's lowest states again. Charged cells have Kumagai and Oba's correction (Phys. Rev. B 89, 195205), by our own code, with the static permittivity. Band edges are the perfect crystal's in the same functional, a hybrid's from a coarse mesh plus r²SCAN's change to a fine one, and they aren't shifted to the measured gap. As a check of the size, r²SCAN's lowest structures were relaxed again in the large cell. There is no spin–orbit coupling, dispersion term or vibrational energy. Each run's spin is collinear and fixed. Open shells with no net spin were tried only on dangling bonds in a covalent crystal, or where some moments had turned over by themselves. Holes on separate anions were mostly tried only with parallel spins, so their net spin is undecided.", "known_error": "Against 60 measured levels of pairs, most of them in Si and none a deep one in an oxide, this method's HSE06 missed by 0.09 eV on average and by at most 0.42, so close levels or spins may be in the wrong order, and 14 of the 60 came out metastable or at or beyond a band's edge. Against 18 measured binding energies HSE06 missed by 0.21 eV on average and by at most 0.74, nearly always binding too strongly. Other functionals' values weren't checked against measurements. Levels in wide-gap oxides and nitrides are probably less sure, since they move with the share of exact exchange. The large cell moved about 95% of r²SCAN's levels and bindings by 0.09 eV or less, though it tends to move a layered host's further. Searching 61 defects again, with three times the random moves, found a lower state in HSE06 for 5 of them, by 0.2 to 0.5 eV, and at 7 of 183 stable charges.", "definitions": "The two parts are nearest neighbours of their kinds of site, and an interstitial lies beside its partner or on an atom beside it. A binding energy is the separate parts' energy less the pair's, so it's positive where they attract. At a fixed charge the parts share it in the cheapest way that their counted states allow, which may leave a hole (h⁺) or an electron (e⁻) to the crystal. At a given Fermi level each has its own stable charge, and electrons come and go at that level. A neutral defect is the lowest of its neutral state and its charged ones with their carriers given to the crystal, at the band's edge or self-trapped. Each charge has the lowest sites, shape and spin that were found for it, so a level may join states on unlike sites. Levels are thermodynamic. Stable charges, structures and unlabelled values are HSE06's. A level at or just beyond an edge is of a localised state, and may lie inside the real gap, above all where HSE06's is too narrow. Another functional's values are for the same charges, from its own valence band, and may lie outside its own gap. They're left out where no such state was obtained in it, or its lowest isn't counted. A state isn't counted if a carrier has over 30% of its weight spread on the far half of the atoms, so shallow, hydrogen-like levels are missing, and such a donor or acceptor shows as charged across the gap. Nor is one in which the host breaks down at an extreme charge, by joining its anions with more holes than the parts bring or by further atoms leaving their sites, though most that have a milder charge's shape do count, as do most pairs with v_O at +2. Such states weren't searched in full. A state's energy is its cell's less the perfect cell's, with its electrons exchanged at the valence band's top and no reservoir for its atoms. Its nearest atoms are in Å from its middle. An atom's moment is the spin in its share of the cell, which can be a neighbour's dangling bond's. A small v is a vacancy.", "notes_with_values_in_HSE06_unless_they_name_another_method": [], "band_gap_eV": {"HSE06": 6.54, "PBE0": 7.28, "r2SCAN": 5.68}, "binding_energies": {"at_fixed_charge": [{"reaction": "Na_Mg(0) + Na_Mg(0) → Na_Mg–Na_Mg(0)", "binding_eV": {"HSE06": 0.59, "PBE0": 0.6}}, {"reaction": "Na_Mg(-1) + Na_Mg(0) → Na_Mg–Na_Mg(-1)", "binding_eV": {"HSE06": 0.31, "PBE0": 0.32}}, {"reaction": "Na_Mg(-1) + Na_Mg(-1) → Na_Mg–Na_Mg(-2)", "binding_eV": {"HSE06": -0.41, "PBE0": -0.41, "r2SCAN": -0.42, "r2SCAN_in_the_large_cell": -0.39}}], "by_fermi_level_in_HSE06": [{"fermi_level": "the valence band's top", "reaction": "Na_Mg(0) + Na_Mg(0) → Na_Mg–Na_Mg(0)", "binding_eV": {"HSE06": 0.59}}, {"fermi_level": "mid-gap", "reaction": "Na_Mg(-1) + Na_Mg(-1) → Na_Mg–Na_Mg(-2)", "binding_eV": {"HSE06": -0.41}}, {"fermi_level": "the conduction band's bottom", "reaction": "Na_Mg(-1) + Na_Mg(-1) → Na_Mg–Na_Mg(-2)", "binding_eV": {"HSE06": -0.41}}], "between_neutral_defects_in_HSE06": {"binding_eV": {"HSE06": 0.59}, "with_their_carriers_in_the_crystal": []}, "further_apart_in_r2SCAN": {"charge": -2, "about": "Some pairings beyond nearest neighbours, on the nearest pair's kinds of site, each relaxed once at its spin, with no search. A negative energy means that it's bound more strongly.", "pairings": [{"sites_apart_Å": 4.21, "energy_above_the_nearest_pair_eV": {"r2SCAN": 0.13}}]}}, "stable_charges_in_HSE06": [0, -1, -2], "charge_transition_levels": [{"transition": "(0/-1)", "above_valence_band_eV": {"HSE06": 0.55, "PBE0": 0.92, "r2SCAN": 0.2, "r2SCAN_in_the_large_cell": 0.18}, "below_conduction_band_in_HSE06_eV": 5.99}, {"transition": "(-1/-2)", "above_valence_band_eV": {"HSE06": 1.0, "PBE0": 1.37, "r2SCAN": 0.61, "r2SCAN_in_the_large_cell": 0.56}, "below_conduction_band_in_HSE06_eV": 5.54}], "parts_alone": {"Na_Mg": {"stable_charges_in_HSE06": [0, -1], "charge_transition_levels": [{"transition": "(0/-1)", "above_valence_band_eV": {"HSE06": 0.28, "PBE0": 0.64}, "below_conduction_band_in_HSE06_eV": 6.26}]}}, "states": [{"method": "HSE06", "charge": 2, "stable_for_fermi_levels_eV": null, "net_spin_μB": 2, "structure": "One Na lies on a 6-fold site of Mg, with 6 O at 2.19 to 2.30 Å. One Na lies on a 6-fold site of Mg, with 6 O at 2.19 to 2.30 Å. Those two atoms are 3.02 Å apart. Its largest moments, in μB, are 0.67 on O, 0.66 on O, 0.23 on O and 0.23 on O.", "energy_eV": {"HSE06": 886.263}, "of_which_Kumagai_Oba_correction_eV": 0.402}, {"method": "HSE06", "charge": 1, "stable_for_fermi_levels_eV": null, "net_spin_μB": 3, "structure": "One Na lies on a 6-fold site of Mg, with 6 O at 2.19 to 2.30 Å. One Na lies on a 6-fold site of Mg, with 6 O at 2.19 to 2.30 Å. Those two atoms are 3.03 Å apart. Its largest moments, in μB, are 0.67 on O, 0.67 on O, 0.22 on O and 0.22 on O.", "energy_eV": {"HSE06": 885.87}, "of_which_Kumagai_Oba_correction_eV": 0.075}, {"method": "HSE06", "charge": 0, "stable_for_fermi_levels_eV": [0.0, 0.55], "net_spin_μB": 2, "structure": "One Na lies on a 6-fold site of Mg, with 6 O at 2.20 to 2.30 Å. One Na lies on a 6-fold site of Mg, with 6 O at 2.19 to 2.30 Å. Those two atoms are 3.04 Å apart. Its largest moments, in μB, are 0.67 on O, 0.67 on O, 0.22 on O and 0.22 on O.", "energy_eV": {"HSE06": 885.804}, "of_which_Kumagai_Oba_correction_eV": 0, "nearest_atoms": ["Na 0.00 -1.08 1.07", "Na 0.00 1.08 -1.07", "O 2.19 1.03 -1.03", "O -2.19 1.03 -1.03", "O -2.20 -1.03 1.03", "O 2.19 -1.03 1.03", "O 0.00 3.28 -1.06", "O 0.00 -1.06 3.28", "O 0.00 1.06 -3.28", "O 0.00 -3.28 1.06", "O 0.00 1.22 1.22", "O 0.00 -1.22 -1.22", "Mg 0.00 3.15 -3.15", "Mg 0.00 -3.15 3.15", "Mg -2.09 1.06 -3.14", "Mg 2.09 -1.06 3.14", "O -0.01 3.09 3.09", "O 0.01 -3.09 -3.09"], "next_state_found": {"method": "HSE06", "higher_by_eV": {"HSE06": 0.06}, "net_spin_μB": 2, "structure": "One Na lies on a 6-fold site of Mg, with 6 O at 2.18 to 2.28 Å. One Na lies on a 6-fold site of Mg, with 6 O at 2.19 to 2.28 Å. Those two atoms are 3.01 Å apart. Its largest moments, in μB, are 0.69 on O, 0.67 on O, 0.23 on O and 0.10 on O."}}, {"method": "HSE06", "charge": -1, "stable_for_fermi_levels_eV": [0.55, 1.0], "net_spin_μB": 1, "structure": "One Na lies on a 6-fold site of Mg, with 6 O at 2.21 to 2.30 Å. One Na lies on a 6-fold site of Mg, with 6 O at 2.21 to 2.30 Å. Those two atoms are 2.99 Å apart. Its largest moments, in μB, are 0.68 on O.", "energy_eV": {"HSE06": 886.357}, "of_which_Kumagai_Oba_correction_eV": 0.226, "nearest_atoms": ["Na 1.06 1.06 0.00", "Na -1.06 -1.06 0.00", "O -1.02 -1.06 -2.21", "O 1.06 1.02 -2.21", "O -1.02 -1.06 2.21", "O 1.06 1.02 2.21", "O -1.15 1.15 0.00", "O -3.27 -1.07 0.00", "O 1.07 3.27 0.00", "O 3.28 1.05 0.00", "O -1.05 -3.29 0.00", "O 1.23 -1.24 0.00", "Mg -1.03 1.03 2.06", "Mg -3.13 -1.05 2.08", "Mg -1.03 1.03 -2.07", "Mg -3.13 -1.06 -2.08", "Mg 1.05 3.13 2.08", "Mg 1.05 3.13 -2.08"]}, {"method": "HSE06", "charge": -2, "stable_for_fermi_levels_eV": [1.0, 6.54], "net_spin_μB": 0, "structure": "One Na lies on a 6-fold site of Mg, with 6 O at 2.21 to 2.25 Å. One Na lies on a 6-fold site of Mg, with 6 O at 2.21 to 2.25 Å. Those two atoms are 2.91 Å apart.", "energy_eV": {"HSE06": 887.358}, "of_which_Kumagai_Oba_correction_eV": 0.814, "nearest_atoms": ["Na 1.03 1.03 0.00", "Na -1.03 -1.03 0.00", "O -1.05 -1.05 -2.21", "O 1.05 1.06 2.22", "O -1.18 1.18 0.00", "O 1.18 -1.18 0.00", "O 1.05 1.06 -2.21", "O -1.05 -1.05 2.22", "O -1.06 -3.27 0.00", "O -3.27 -1.06 0.00", "O 1.06 3.28 0.00", "O 3.28 1.06 0.00", "Mg -1.04 1.04 2.06", "Mg 1.04 -1.03 -2.06", "Mg 1.03 -1.03 2.06", "Mg -1.03 1.04 -2.06"]}], "search": {"charges_tried": [-4, -3, -2, -1, 0, 1, 2], "r2SCAN_relaxations_in_the_small_cell": 246, "r2SCAN_relaxations_in_the_main_cell": 16, "HSE06_relaxations": 27}, "host_crystal": {"lattice": "relaxed in r²SCAN", "primitive_cell_Å": ["2.1022 -2.1022 0.0000", "-2.1022 0.0000 -2.1022", "2.1022 2.1022 0.0000"], "atoms_Å": ["Mg 0.0000 0.0000 0.0000", "O 2.1022 0.0000 0.0000"], "static_permittivity_in_r2SCAN_xx_yy_zz": [9.8, 9.8, 9.8], "supercells": {"small": {"atoms": 78, "nearest_image_Å": 9.9}, "main": {"atoms": 160, "nearest_image_Å": 12.6, "matrix": [[1, 4, 5], [-1, -2, 3], [3, -2, -1]], "k_point": [0.23, -0.23, -0.25]}, "large": {"atoms": 350, "nearest_image_Å": 16}}}, "run_times": ["search of many r²SCAN relaxations, four at a time, in the small cell, 8 runs (78 atoms): 225 to 841 s each on 16 vCPUs (AMD EPYC).", "r²SCAN relaxation, in the main cell, 18 runs: 43 to 130 s each on 8 vCPUs (AMD EPYC).", "HSE06 band edges, in the primitive cell (2 atoms): 10 s on 32 vCPUs (AMD EPYC).", "r²SCAN band edges, in the primitive cell, 2 runs (2 atoms): 6 to 21 s each on 32 vCPUs (AMD EPYC).", "HSE06 relaxation, in the main cell, 28 runs: 5 to 35 s each on one H100.", "r²SCAN relaxation, in the large cell, 5 runs: 5 to 10 s each on one H100.", "PBE0 relaxation, in the main cell, 5 runs: 5 to 10 s each on one H100.", "PBE0 band edges, in the primitive cell (2 atoms): 7 s on 32 vCPUs (AMD EPYC)."]}